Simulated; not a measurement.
{"formula": "Zn4MnS5", "space_group": "Cm", "property": "magnetic ordering temperature, exchange couplings and magnons", "method": {"name": "r²SCAN linear response, with a classical Monte Carlo", "program": "The DFT code and UppASD 6.0.2", "known_error": "On insulators it came within a fifth of the measured ordering temperature for 10 of 16 in our first test, but within a quarter for only 3 of 11 in a second, where it gave 0.5 to 5 times the measured one."}, "notes": ["These values belong to the calculated collinear order, which may well not be the real one, and another order would have others.", "The spins are turned slightly, with all the electrons free to relax, and the energy is mapped on E = −Σ J e·e over pairs of unit vectors, so a positive J favours parallel spins.", "The response is on a k-mesh of 60 points, with 212 empty bands and a smearing of 0.05 eV.", "The model leaves out anisotropy, which can hold a collinear order against a small gain.", "The Curie–Weiss temperature is much rougher than an ordering temperature, and can have the wrong sign where couplings compete.", "A coupling's neighbours are the number of such pairs that an atom of its first site has, on average.", "With the same couplings, quantum spins S would have mean-field and Curie–Weiss temperatures (S + 1)/S times as large as these classical ones.", "For Cr, Mn, Fe and Ni, r²SCAN's couplings are about 1.1 to 1.7 times too strong (judging by Alaei et al., arXiv:2504.15764). Classical spins order too low, which partly hides that in the temperature.", "The remaining notes are on the crystal's structure and ground state.", "r²SCAN can choose the wrong magnetic order, or give one to a crystal that really has none."], "caution": "Some of these results are doubtful; see the notes after them.", "values": {"neel_temperature_K": null, "mean_field_temperature_K": 234, "curie_weiss_temperature_K": -237, "model_keeps_the_order": false, "magnon_bandwidth_meV": null, "mean_spins_with_what_they_induce_μB": {"Mn": 4.92}, "chief_couplings": [{"pair": "Mn–Mn", "distance_Å": 3.82, "neighbours": 2, "spins": "opposed", "J_meV": -30.2}, {"pair": "Mn–Mn", "distance_Å": 6.65, "neighbours": 4, "spins": "half opposed", "J_meV": -0.19}, {"pair": "Mn–Mn", "distance_Å": 7.64, "neighbours": 2, "spins": "parallel", "J_meV": 0.03}]}, "structure": {"cell": {"a": 12.731, "b": 3.821, "c": 9.411, "beta": 119.36}, "sites": [["Zn", "2a", 0, 0, 0], ["Zn", "2a", 0.1998, 0, 0.7963], ["Zn", "2a", 0.403, 0, 0.606], ["Zn", "2a", 0.6042, 0, 0.4028], ["Mn", "2a", 0.8016, 0, 0.2006], ["S", "2a", 0.0068, 0, 0.2525], ["S", "2a", 0.1969, 0, 0.0427], ["S", "2a", 0.4002, 0, 0.8524], ["S", "2a", 0.6003, 0, 0.6488], ["S", "2a", 0.804, 0, 0.4582]], "relaxed_in": "r²SCAN", "starting_structure": "a guess, made by putting other elements into another crystal's structure, and relaxing or resizing it with learned potentials"}, "ground_state": {"method": "r²SCAN", "program": "dft", "energy_above_hull_meV_per_atom": 9, "magnetic_order": "antiferromagnetic"}, "notes_on_the_results": {"notes": ["In this calculation it is an insulator.", "All of one atom's couplings add up to: Mn +60.6 meV. In such a sum each counts as positive where it favours this order. The model fades them out between 7 and 14 Å, and each sum is of the faded ones, though the chief couplings are given whole. In the model, parallel spins lie 61 meV per spin above this order, with the structure held.", "Cooled in UppASD, the model ends in a spiral or canted state, 0.04 meV per spin below this order. That gain is 0.1% of the cooled state's energy. In that state the Mn–Mn pairs at 6.65 Å that are opposed in this order have a mean cosine of −0.01, and the Mn–Mn pairs at 6.65 Å that are parallel in this order have a mean cosine of +0.01.", "In a classical Monte Carlo (UppASD) the cooled state orders at 9.4 K, against 234 K in mean field. Since that state isn't the collinear order that was calculated, only the mean-field figure, which is nearly the same for both, is given as a value. Its couplings of over a twentieth of the strongest join the spins only into chains. The Monte Carlo's figure then rests on what little holds the order together, and on the shape of the sample that was simulated, so it isn't given as a value. Whether and where the real crystal orders would also depend on quantum fluctuations and on the anisotropy, which is left out.", "The remaining notes are on the crystal's structure and ground state.", "Without a U, the gap in r²SCAN of a compound with moments on an open d shell can be several times too narrow."]}, "run_times": {"this_property": ["r²SCAN single point (20 atoms, 48 k-points, spin-polarised, light settings): 19 s on 16 vCPUs (AMD EPYC).", "r²SCAN single point with exchange couplings (20 atoms, 60 k-points, spin-polarised): 8.5 min on 16 vCPUs (AMD EPYC).", "UppASD, classical Heisenberg Monte Carlo temperature scan with the model's ground state and spin waves (2 spins and 60 couplings per cell, supercells of some thousands of spins): 36 s on 16 vCPUs (AMD EPYC).", "Together these used 2.5 vCPU-hours."]}}